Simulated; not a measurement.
{"formula": "Tl2Cr2SiTe6", "space_group": "C2/m", "property": "altermagnetism and spin splitting", "method": {"name": "r²SCAN+rVV10", "program": "dft", "known_error": "Its classing of a given order agreed with a second analysis for all 137 antiferromagnets in our tests, so it is as sure as the calculated order and structure."}, "notes": ["These values belong to the calculated collinear order, which may well not be the real one, and another order would have others.", "The values leave out spin–orbit coupling.", "The remaining notes are on the crystal's structure and ground state.", "r²SCAN+rVV10 can give a metal moments that are too large, or that the real one lacks, and can choose the wrong order."], "caution": "The crystal's structure or ground state is in some doubt; see the notes after the results.", "structure": {"cell": {"a": 6.901, "b": 11.996, "c": 8.211, "beta": 106.7}, "sites": [["Tl", "4g", 0, 0.1661, 0], ["Cr", "4h", 0, 0.3305, 0.5], ["Si", "2c", 0, 0, 0.5], ["Te", "4i", 0.2684, 0, 0.314], ["Te", "8j", 0.2315, 0.1631, 0.6899]], "relaxed_in": "r²SCAN+rVV10", "starting_structure": "a calculated one from the Alexandria database"}, "values": {"is_altermagnet": false, "largest_spin_moment_within_a_sphere_μB": 3.12}, "ground_state": {"method": "r²SCAN+rVV10", "program": "dft", "energy_above_hull_meV_per_atom": 56, "magnetic_order": "antiferromagnetic", "kind_of_order_is_decided_in_this_method": false}, "notes_on_the_results": {"notes": ["In the calculated order, spins are parallel out to 8.01 Å, and opposed in all of the Cr–Cr pairs at 8.17 Å and in all at 8.21 Å. The real crystal's pattern can be another.", "It isn't an altermagnet, since a translation takes one spin's atoms to the other's, which makes the two spins' bands the same at every k-point. None of the orders that were searched is one.", "The remaining notes are on the crystal's structure and ground state.", "The magnetic order is undecided, since the lowest states are too close to rank with confidence."]}}